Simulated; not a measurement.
{"formula": "LaZnBi2", "space_group": "I4/mmm", "property": "orbital make-up of the electronic states", "method": {"name": "r²SCAN+rVV10, with Löwdin's projections of the states", "program": "our DFT code", "known_error": "In our tests on 61 crystals, our DFT code and VASP agreed within 0.05 eV on a centre and 1 point on a share nine times in ten, but another choice of orbitals often changes a share by 10 to 60% of itself, and typically moves a centre by 0.1 eV, or by 0.3 for an early metal's d and 0.7 for a metal's p."}, "notes": ["Our DFT code projects the states on free atoms' orbitals, made orthogonal by Löwdin's method, and our own script averages over energy, so counts and shares are approximate.", "A shell's centre is the mean energy of the middle 80% of its filled states, over all its element's atoms, and its marks are the means around their 10% and 90% points. Its count includes its share of the bonds, so a formally empty shell has one too.", "In our tests against measurement (in arXiv:1505.05245 and arXiv:2007.11150), r²SCAN put the d states of Zn and Cd 1.6 to 3.2 eV too high.", "Energies are from the Fermi level, and states are counted down to −12 eV, or −17 for La 5d, Zn 3d, Bi 6s and Bi 6p. A shell may have gaps between its marks, so its centre is a mean and needn't be a level. Weight in a distant band can pull a mark far out, and the centre too.", "Densities of states are of both spins, and are converged to about 5%, except beside narrow peaks and in dips. Those at the Fermi level are averaged over about 0.1 eV, so beside a steep edge they take in its tail.", "The rest of the states lies in shells that aren't named, such as most elements' outer s, or in no orbital, as between the atoms. Most metals' empty p shells aren't projected on, so their neighbours' counts and shares take in part of that weight.", "The d shell of La is wide enough to take in part of the neighbours' states, so its weight in the filled states and at the Fermi level can be too high.", "The f shell of La is empty in the free atom, so its count is mixed in from other states, and its weight in the filled states and at the Fermi level depends much on the projection.", "These states are calculated without spin–orbit coupling, which would split Bi 6p."], "values": {"filled_shells": {"La 5d": {"electrons_per_atom": 2.2, "centre_eV": null, "lower_mark_eV": null, "upper_mark_eV": -1.0}, "La 4f": {"electrons_per_atom": 0.2, "centre_eV": -1.51, "lower_mark_eV": -4.3, "upper_mark_eV": -0.2}, "Zn 3d": {"electrons_per_atom": 10.0, "centre_eV": -8.14, "lower_mark_eV": -8.3, "upper_mark_eV": -8.0}, "Bi 6s": {"electrons_per_atom": 1.7, "centre_eV": -11.4, "lower_mark_eV": -12.3, "upper_mark_eV": -7.4}, "Bi 6p": {"electrons_per_atom": 3.6, "centre_eV": -3.03, "lower_mark_eV": -5.7, "upper_mark_eV": -1.1}}, "states_at_the_fermi_level_per_eV_per_atom": 0.4, "mean_states_per_eV_per_atom_in_ranges_from_the_fermi_level": {"−1.5 to 0 eV": 0.31, "−0.3 to 0 eV": 0.31, "0 to 0.3 eV": 0.48, "0 to 1.5 eV": 1.19}, "shares_at_the_fermi_level_percent": {"Bi 6p": 35, "La 5d": 29, "La 4f": 10, "Bi 6s": 4, "the rest": 23}, "states_at_the_fermi_level_per_eV_per_atom_of_its_element": {"La 5d": 0.46, "La 4f": 0.16, "Zn 3d": 0.004, "Bi 6s": 0.03, "Bi 6p": 0.28}}, "structure": {"cell": {"a": 4.729, "c": 19.843}, "sites": [["La", "4e", 0, 0, 0.1233], ["Zn", "4d", 0, 0.5, 0.25], ["Bi", "4c", 0, 0.5, 0], ["Bi", "4e", 0, 0, 0.3313]], "relaxed_in": "r²SCAN+rVV10", "starting_structure": "a guess, made by putting other elements into a structure that a learned potential had relaxed, and scaling its cell"}, "ground_state": {"method": "r²SCAN+rVV10", "program": "our DFT code", "energy_above_hull_meV_per_atom": 86, "magnetic_order": "none"}, "notes_on_the_results": {"notes": ["Part of La 5d lies far down, among the s bands, which pull its lower mark down to −9.2 eV, and can pull its centre too, which comes out at −3.13 eV, so neither is given as a value.", "Within 1.5 eV of the Fermi level the density of states, per eV and atom and averaged over about 0.1 eV, is highest (6.10) at the upper end of that range. Within 1.5 eV of the Fermi level it is lowest (0.17) at −0.35 eV."]}, "run_times": {"this_property": ["Our DFT code, r²SCAN+rVV10 single point with density of states (8 atoms, 8×8×8 k-mesh, 14×14×14 k-mesh for the density of states): 42 s on 16 vCPUs (Intel Xeon)."]}}